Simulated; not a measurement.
{"formula": "Tl3TaS4", "space_group": "I-43m", "property": "each d shell's own U and V, and the gap and moments with them", "method": {"name": "linear response for U and V, starting from the crystal as relaxed in r²SCAN+rVV10", "program": "dft", "settings": {"element": "Ta"}, "run_in": "PBEsol+U+V", "as_run": ["The DFT code calculated U and V by linear response in PBEsol, without spin and with no atom moved, and repeated that until they were self-consistent."], "by_quantity": ["band gap: PBEsol with its own U and V"], "in_general": "U, the repulsion within a d shell, and V, that with the ligands' p shells, come from their occupations' response to shifted levels, self-consistently in PBEsol, on the ground state's structure and magnetic order. A U belongs to its functional and orbitals, here the 2+ ions'. Gaps missed measured ones by 0.7 eV on average. A 3d oxide's valence top can be falsely O p, as in LiCoO₂. The DFT code calculates the states, their responses and each U and V. Our own scripts take means, gaps and orbitals' shares from its outputs, and the middle of any V that it gives only as a range.", "caveats": ["U and V are calculated, but the orbitals on which they act were chosen here partly for giving gaps nearer to some measured ones, perhaps including this crystal's."]}, "notes": ["The DFT code calculated U and V by linear response in PBEsol, without spin and with no atom moved, and repeated that until they were self-consistent."], "values": {"mean_U_by_linear_response_in_eV": 2.99, "mean_V_to_the_ligands_by_linear_response_in_eV": 0.49, "band_gap_by_PBEsol+U+V_in_eV": 2.39, "largest_moment_of_an_atom_by_PBEsol+U+V_in_μB": 0, "d_share_of_the_valence-band_top_by_PBEsol+U+V_in_%": 1}, "structure": {"cell": {"a": 7.652}, "sites": [["Tl", "6b", 0, 0.5, 0.5], ["Ta", "2a", 0, 0, 0], ["S", "8c", 0.1718, 0.1718, 0.1718]], "relaxed_in": "r²SCAN+rVV10", "starting_structure": "a measured one from the Crystallography Open Database"}, "notes_on_the_results": {"notes": ["U: Ta 2.99 eV. V: Ta–S 0.49 eV at 2.28 Å.", "Raising the d levels of one Ta atom drives electrons out of its shell at 0.696 per eV with the potential held, and at 0.236 once the other electrons have responded. U is roughly the difference of those two rates' reciprocals.", "Occupations of the natural d orbitals, out of 1: Ta, 3.29 electrons, 0.36 × 3, 0.28 × 2 of each spin.", "Band gap: U and V give 2.39 eV, the same U alone gives 2.41 eV, and plain PBEsol gives 2.38 eV.", "Within 0.3 eV of the k-mesh's band edges, the valence band is 84% S p, and the conduction band 13% S p, 12% Ta d and 75% other orbitals. Here d is counted on the 2+ ions' orbitals, and the other orbitals are all the rest, such as s bands and the other cations' empty shells."]}, "run_times": {"this_calculation": ["PBEsol+U+V self-consistent Hubbard parameters by DFPT with ground states and bands (8 atoms, 2×2×2 k-mesh, 2×2×2 q-mesh): 1.9 min on 4 vCPUs (Intel Xeon)."]}}